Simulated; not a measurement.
{"formula": "Cs3B6H12Se4Br", "space_group": "P6_3mc", "property": "point defect", "of": {"defect": "Br on Se's site", "site": ["Se", "2b", "1/3", "2/3", 0.2765]}, "method": {"name": "HSE06 supercell at one k-point, with the atoms held where r²SCAN left them after a search in PBEsol, and corrected for its size", "program": "VASP 6.6.1, with our DFT code for the band gap and the permittivities, and pydefect 0.10.1 for the correction"}, "notes": ["The remaining notes are on the crystal's structure and ground state.", "The gap in r²SCAN is typically 20 to 30% too narrow, by our tests."], "caution": "Some of these results are doubtful; see the notes after them.", "structure": {"cell": {"a": 10.721, "c": 8.887}, "sites": [["Cs", "6c", 0.1558, 0.8442, 0], ["B", "6c", 0.2308, 0.7692, 0.3657], ["B", "6c", 0.4363, 0.5637, 0.6689], ["H", "6c", 0.4338, 0.5662, 0.8046], ["H", "6c", 0.4963, 0.5037, 0.6174], ["H", "12d", 0.1076, 0.4044, 0.3236], ["Se", "2b", "1/3", "2/3", 0.2765], ["Se", "6c", 0.2258, 0.7742, 0.5969], ["Br", "2a", 0, 0, 0.254]], "relaxed_in": "r²SCAN", "starting_structure": "a calculated one from the Materials Project"}, "values": {"host_band_gap_eV": 5.62, "stable_charges": [1, -1], "transition_levels": [{"charges": "+1/-1", "above_valence_band_eV": 2.18, "below_conduction_band_eV": 3.44}]}, "ground_state": {"method": "r²SCAN", "program": "our DFT code", "energy_above_hull_meV_per_atom": 0, "magnetic_order": "none"}, "notes_on_the_results": {"notes": ["Charges from +1 to −1 were calculated, in a supercell of 104 atoms whose images lie 10.7 Å apart. There, at one mean-value k-point, away from Γ, VASP relaxed ten defect structures with PBEsol, and then, with r²SCAN, the best at each charge that the defect held. A relaxation stops, often at its first step in the second functional, once it is predicted to gain under 4 meV more in the first or 8 meV in the second, and that gain is counted. One that runs out of steps may have up to 50 meV left. The size correction (after Kumagai and Oba) uses a static permittivity of 5.4 to 5.9 by axis. Of two sites it is on the one that is lowest at a charge of +1, by 0.03 eV in PBEsol. Its other charges were started only there, and on another site its levels may differ.", "VASP then ran HSE06 on four of the defect's structures and on the perfect cell, with the atoms held. Those are the states that were stable in r²SCAN or might become so, and the hybrid hasn't tested any other charge. The valence-band top is the perfect cell's highest level, moved by r²SCAN's step from its k-point to the true top, and the gap of 5.6 eV is HSE06's by our DFT code.", "As the Fermi level rises through the gap, the defect's charge goes from +1 to −1. (+1/−1) lies 2.18 eV above the valence-band top and 3.44 eV below the conduction-band bottom. It takes more than one electron at once (negative U), and there the charge 0 lies 0.99 eV higher.", "Counting from the valence-band top, the study from r²SCAN's energies, in the same gap, has (+1/−1) at 2.13 eV.", "At a charge of +1, it has 3 B at 2.21 Å and 6 H at 2.67 Å, where Se had 3 B at 2.06 Å and 6 H at 2.67 Å. At a charge of −1, it has 10 H at 2.94 to 3.58 Å, 3 Cs at 3.30 to 3.37 Å and 1 B at 3.46 Å, where Se had 3 B at 2.06 Å and 6 H at 2.67 to 3.46 Å (of which 2 B are now 3.71 to 3.86 Å away), and lies 2.5 Å off the site, and one H atom has moved 2.0 Å towards the defect's site.", "At a charge of −1 it has moved so far that it is really an interstitial beside a vacancy. Only the nearest neighbours are listed, so longer bonds may be left out.", "HSE06 often makes so wide a gap too narrow, by a few tenths of an eV or, in the widest, by over 2 eV, so levels may lie further from one edge or both than is given, and one just inside the true gap may be missed."], "on_the_method": {"known_error": "This sort of defect wasn't checked systematically, but donors' levels deeper than 0.1 eV were 0.3 eV from measured ones on average, and anion vacancies' 0.5 eV."}}, "run_times": {"this_property": ["Our DFT code, r²SCAN single point (52 atoms, 3×3×3 k-mesh): 54 s on 4 vCPUs (Intel Xeon).", "Our DFT code, HSE06 single point with band energies (52 atoms, 12 k-points, bands at 2 k-points): 2.2 min on 32 vCPUs (AMD EPYC).", "Our DFT code, r²SCAN single point with band energies (52 atoms, 36 k-points, bands at 4 k-points): 12 s on 16 vCPUs (AMD EPYC).", "Our DFT code, r²SCAN DFPT Γ-point phonons, permittivity and Born charges with their ground state (52 atoms, 3×3×3 k-mesh, further k-points of its own for the field's response): 4.3 min on 16 vCPUs (Intel Xeon).", "pydefect, finite-size charge corrections, 20 runs: 2 to 4 s each on 4 vCPUs, summing to 43 s.", "Its runs, timed or not, include those on the perfect crystal, and the semilocal search for the defect's structures."]}}